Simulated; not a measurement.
{"step": "CH2C(C)C(CH)CH2* → CH2C(C)C(C)CH2* + H*", "face": "Ru(10-15)", "about": "Part of a network of reactions for the thermal atomic layer deposition of Ru on itself. The slab was cut from the crystal at rev-vdW-DF2's lattice (a = 2.711, c = 4.276 Å), and is 7.2 Å thick, with its lowest 50% of atoms held. It has narrow (0001) terraces, between steps of both close-packed sorts. In rev-vdW-DF2's tests of this slab with Cl, CO and an adatom, a finer k-mesh than the energies' moved an energy of adsorption by up to 0.01 eV (0.6%), a wider cell (where the site was the same) by 0.01 eV (0.6%), and more held layers by 0.13 eV (7.0%), where the percentages are of those energies' mean size.", "method": "Plane-wave PAW DFT in our DFT code. rev-vdW-DF2 made the structures and vibrations, from starts that learned potentials proposed, and r²SCAN+rVV10, optB88-vdW and RPBE are single points on those structures. optB88-vdW is close kin to rev-vdW-DF2, so their agreement shows little, and RPBE has no dispersion, so it binds large fragments too weakly. A star marks what is adsorbed. Each fragment is alone in its cell on a clean face, where a film that grows is crowded and rough. Energies are electronic, with no zero-point energy unless they say so. The slab is Ru80, with its lowest 40 atoms held, in a cell of 1.35 nm² by 22.5 Å, with a dipole correction. Its k-mesh is 2×2 shifted for structures and 3×3 for energies, which are extrapolated from a Gaussian smearing of 0.2 eV. Each energy had a search for lower electronic states. rev-vdW-DF2's also tested for a magnet, and the other methods have spin only where it found one. Wavenumbers are with the slab held still, so by the reduced mass the stretch of a bond to one of its atoms is too low, by up to about half where that atom is much the lighter. Reactants and products are each at their lowest found, and apart, from runs that aren't among those timed here. Atoms count as bonded within 1.22 times the sum of their covalent radii plus 0.1 Å, and hollows of different stacking aren't told apart.", "search": "The learned potential PET-MAD began 18 scans and 40 guesses with the bonds half made, and refined the lowest, which it also tried at 24 other places. Another learned potential climbed from 32 copies of the lowest tops. A second search began from a low pose of CH2C(C)C(CH)CH2* that DFT had relaxed. DFT tried 4 of the lowest paths, and a lower one may exist. Moves between sites and conformers are taken to be faster than the step. One calculator jumped between all these structures, which is the likely cause of any warning on its trajectory's energy.", "known_errors": ["Against 15 barriers of small molecules on Ru, Rh, Ir and NiAl, derived from measurements (three are those of functionals that match molecular beams, one of them RPBE), the mean absolute error was 0.41 eV (46% of the mean size) in rev-vdW-DF2, 0.50 (55%) in r²SCAN+rVV10, 0.35 (39%) in optB88-vdW and 0.16 (18%) in RPBE. On average rev-vdW-DF2 put the 7 from the gas 0.56 eV (77%) too low, the 5 splittings on the surface 0.29 eV (31%) too low and the 3 recombinations 0.28 eV (22%) too high. In rev-vdW-DF2, 29 differences between them of over 0.2 eV (0.87 on average) were 58% off, and 86% had the right sign. So rev-vdW-DF2 missed our pass mark (0.2 eV and 25%, with differences under 50% off and 85% right in sign). RPBE met it. Trends between faces are barely tested. No measured case had a halogen, a precursor or a large ligand, or was on Mo or a silicide.", "A random 162 steps were searched again on PET-MAD alone, about three times as hard and from another seed. In rev-vdW-DF2 its top was over 0.1 eV lower (about 14% of a typical barrier) in 24, and that much higher in 11. Only 10 of the lower ones were converged saddles that lead to the products, and those were at most 0.5 eV lower.", "As a test of the program alone, VASP made r²SCAN+rVV10 single points on the same structures for 1099 steps of smaller fragments without spin. Its barriers differed from our DFT code's by a mean 0.004 eV (0.6% of their mean size), and by at most 0.03."], "outcome": "The top is a saddle that was converged on DFT's forces, with a negative curvature along its mode. DFT relaxations from its two sides gave the structures before and after it. Those could stop at 0.05 eV/Å, so either may be a shelf and no true minimum.", "top_above_the_reactants_eV": {"rev-vdW-DF2": 0.38, "r²SCAN+rVV10": 0.4, "optB88-vdW": 0.42, "RPBE": 0.41, "range": "0.04 eV, 10% of their mean size (0.04 eV without RPBE)"}, "reaction_energy_eV": {"rev-vdW-DF2": -0.43, "r²SCAN+rVV10": -0.49, "optB88-vdW": -0.33, "RPBE": -0.38, "range": "0.16 eV, 39% of their mean size (0.16 eV without RPBE)", "signs": "agree"}, "rates": {"about": "By transition-state theory, at kT/h over the highest in free energy of the top and the two sides, with no tunnelling, diffusion or count of equivalent paths. Where two fragments meet, a constant is per site, and is to be multiplied by both coverages. The adsorbate's atoms vibrate harmonically on a rigid slab, with imaginary modes and those under 50 cm⁻¹ raised to that, which understates the entropy of what is loosely bound.", "°C": [200, 300, 400], "forward": {"rev-vdW-DF2_zero_point_change_to_the_top_eV": -0.12, "rev-vdW-DF2_prefactor_over_the_top_at_300_°C_per_s": "1.0e+13", "log10_rate_constant_per_s": {"rev-vdW-DF2": [10.1, 10.7, 11.1], "r²SCAN+rVV10": [10.0, 10.6, 11.0], "optB88-vdW": [9.8, 10.4, 10.8], "RPBE": [9.8, 10.5, 10.9], "range": [0.3, 0.3, 0.3], "range_without_RPBE": [0.3, 0.3, 0.3]}}, "backward": {"rev-vdW-DF2_zero_point_change_to_the_top_eV": 0.01, "rev-vdW-DF2_prefactor_over_the_top_at_300_°C_per_s": "5.1e+12", "log10_rate_constant_per_s": {"rev-vdW-DF2": [3.9, 5.5, 6.6], "r²SCAN+rVV10": [3.1, 4.8, 6.0], "optB88-vdW": [4.6, 6.0, 7.0], "RPBE": [4.1, 5.7, 6.7], "range": [1.5, 1.2, 1.0], "range_without_RPBE": [1.5, 1.2, 1.0]}}}, "in_rev-vdW-DF2": {"apart": {"CH2C(C)C(CH)CH2*": "C to 3 Ru (×2); C to 2 Ru; C to 1 Ru (×2)", "CH2C(C)C(C)CH2*": "C to 3 Ru (×2); C to 1 Ru (×3); C to 2 Ru", "H*": "H to 2 Ru"}, "along_the_path": {"before": {"eV_against_the_top_on_the_structures_mesh": -0.38, "parting_C7–H8_Å": 1.14, "bonded": "C to 3 Ru (×2); C to 2 Ru; C to 1 Ru (×2)"}, "top": {"eV_against_the_top_on_the_structures_mesh": 0.0, "parting_C7–H8_Å": 1.62, "bonded": "C to 3 Ru (×2); C to 1 Ru (×3); H to 1 Ru"}, "after": {"eV_against_the_top_on_the_structures_mesh": -0.57, "parting_C7–H8_Å": 2.82, "bonded": "C to 3 Ru (×2); C to 1 Ru (×4); H to 3 Ru"}}, "at_the_top": {"bonds_to_the_slab_Å": {"C1–Ru(s)": [2.02, 2.03, 2.09], "C2–Ru(s)": [2.53], "C3–Ru(s)": [2.13], "C7–Ru(s)": [2.0, 2.04, 2.11], "H8–Ru(s)": [1.68], "C9–Ru(s)": [2.14]}, "own_bonds_Å": {"C1–C2": 1.44, "C2–C3": 1.45, "C2–C6": 1.5, "C6–C7": 1.44, "C6–C9": 1.45}, "bader_charge_e": -1.27, "bader_charges_e": {"C1": -0.49, "C2": -0.05, "C3": -0.17, "C6": -0.04, "C7": -0.43, "C9": -0.17}, "work_function_eV": {"clean": 4.87, "with_it": 4.58}, "d_band_centre_of_the_bonded_atoms_when_clean_eV": -1.47, "largest_move_of_a_slab_atom_Å": 0.17, "wavenumbers_cm-1": "810i 162 283 287 312 333 368 383 413 421 509 551 572 599 609 635 654 789 887 892 978 982 1117 1225 1258 1291 1385 1404 1788 2963 2966 3039 3041", "structure_Å": "C1 0.00 0.00 0.30; C2 1.21 -0.42 0.97; C3 2.13 0.48 1.64; H4 2.73 0.06 2.46; H5 1.71 1.47 1.87; C6 1.37 -1.91 0.99; C7 0.27 -2.56 0.32; H8 0.03 -4.05 0.91; C9 2.47 -2.58 1.65; H10 2.97 -2.03 2.46; H11 2.28 -3.63 1.90; Ru(s) 1.08 0.20 -1.48; Ru(s) -1.27 1.26 -0.65; Ru(s) -1.10 -1.43 -0.60; Ru(s) 3.39 0.47 -0.08; Ru(s) 1.37 -2.51 -1.48; Ru(s) -0.67 -4.10 -0.62; Ru(s) 3.69 -2.30 -0.08"}}, "run_times": ["a search for a fragment's poses with the learned potential PET-MAD (91 atoms): 990 s on 16 vCPUs (Intel Xeon).", "a search for a step's saddles with the learned potential PET-MAD, 2 runs (91 atoms): 883 to 1,184 s each on 16 vCPUs (AMD EPYC).", "rev-vdW-DF2 search for a saddle and its ends in our DFT code, with the learned potential PET-MAD choosing the steps, 2 runs (91 atoms): 934 to 1,322 s each on 16 vCPUs (AMD EPYC, Intel Xeon).", "rev-vdW-DF2 relaxation of a slab in our DFT code (80 atoms): 45 s on 16 vCPUs (AMD EPYC).", "rev-vdW-DF2 single point on a slab in our DFT code, with a search for lower electronic states, 3 runs (80 to 91 atoms): 29 to 1,215 s each on 16 vCPUs (AMD EPYC, Intel Xeon).", "r²SCAN+rVV10 single point on a slab in our DFT code, with a search for lower electronic states, 2 runs (80 to 91 atoms): 156 to 399 s each on 16 vCPUs (AMD EPYC, Intel Xeon).", "optB88-vdW single point on a slab in our DFT code, with a search for lower electronic states, 2 runs (80 to 91 atoms): 54 to 61 s each on 16 vCPUs (AMD EPYC).", "RPBE single point on a slab in our DFT code, with a search for lower electronic states, 2 runs (80 to 91 atoms): 37 to 51 s each on 16 vCPUs (AMD EPYC).", "searches for saddles and their ends with a learned potential, and not DFT (91 atoms): 21 s on one shared H100.", "rev-vdW-DF2 force constants of an adsorbate by finite differences in our DFT code, 2 runs (91 atoms): 870 to 3,059 s each on 16 vCPUs (Intel Xeon)."]}